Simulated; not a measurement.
{"formula": "Yb2FeS4", "space_group": "Fd-3m", "property": "optical response and colour of a metal", "method": {"name": "r²SCAN", "program": "dft", "known_error": "In our tests on 21 metals, its reflectance near 633 nm missed the measured one by 4 percentage points in the median, but by 19 to 28 in copper, TiN and AuAl₂, and in an earlier test by 38 in VN."}, "notes": ["The spectrum is that of independent particles, without local fields or spin–orbit coupling. The free electrons' damping isn't calculated, but taken as 0.1 eV. The transitions between bands are smeared by 0.1 eV, and their lifetimes, which would smooth peaks and dips, are left out.", "A reflectance is a flat surface's at normal incidence, and the colour is that of its mirror reflection in daylight. They and ε are means over polarisations. The film is free-standing and has that mean ε, and the sunlight is AM1.5G. The sphere is far smaller than the wavelength, and a value for a range is a mean over photon energy. The dip is the lowest clear local minimum from 390 to 750 nm, and its place is only rough.", "These are the figures of the magnetic order that is given, and can change much with that order. The plasma energy and colour can be far off if the moments are false. Correlation, which makes the electrons of a narrow f band heavier, is left out, so the real plasma energies are probably lower. r²SCAN misplaces the f levels of Yb, so the transitions from or to them are unreliable.", "The lowest plasmon is taken as the first energy at which ε₁ rises through zero with an ε₂ under 2, or under 5 if that zero is sharp. The strongest peak of energy loss can lie far higher. Over 8 eV ε₁ often grazes zero, so the plasmon can be many eV wide, and another zero could have counted. Its energy hasn't been tested against measurement.", "The remaining notes are on the crystal's structure and ground state.", "r²SCAN binds trivalent Yb too weakly, by about 0.6 eV for each Yb atom beyond its usual error, and divalent YbCl₂ by 0.4, in our tests against measurement. It also puts Yb's filled 4f levels too high, which narrows the gap of a compound of divalent Yb or closes it.", "r²SCAN can give a metal moments that are too large, or that the real one lacks, and can choose the wrong order."], "caution": "The crystal's structure or ground state is in some doubt; see the notes after the results.", "values": {"unscreened_plasma_energy_of_free_electrons_eV": 0.27, "lowest_plasmon_eV": 18.01, "interband_onset_eV": null, "reflectance_percent": {"450 nm": 20, "550 nm": 24, "633 nm": 25, "650 nm": 25}, "permittivity_at_633_nm": {"ε1": 7.8, "ε2": 3.7}, "dip_in_reflectance": {"wavelength_nm": 390, "reflectance_percent": 19}, "interband_ε2": {"0.5 eV": 4.9, "0.75 eV": 6.6, "1 eV": 6.1, "1.25 eV": 2.7, "1.5 eV": 3.2, "2 eV": 4.1, "3 eV": 2.9, "5 eV": 4.9}, "colour_CIELAB": {"L*": 56, "a*": 1, "b*": 6, "C*": 6}, "sunlight_absorbed_by_an_opaque_piece_percent": 77, "daylight_through_a_10_nm_film_percent": 63, "absorption_of_a_small_sphere_in_water_um2_per_um3": {"400 to 700 nm": 9.1, "700 to 1350 nm": 4.9}, "mean_interband_ε2_from_800_to_2500_nm": 4.8}, "structure": {"origin_choice": 2, "cell": {"a": 10.84}, "sites": [["Yb", "16c", 0, 0, 0], ["Fe", "8b", 0.375, 0.375, 0.375], ["S", "32e", 0.2515, 0.2515, 0.2515]], "relaxed_in": "r²SCAN", "starting_structure": "a measured one from the Crystallography Open Database"}, "ground_state": {"method": "r²SCAN", "program": "dft", "energy_above_hull_meV_per_atom": 46, "magnetic_order": "ferromagnetic"}, "notes_on_the_results": {"notes": ["The mean ε₁ first rises through zero at 0.29 eV, but with an ε₂ of 4.8 that is too damped to count as a plasmon. With such a loss a zero counts only if its width is under a fifth of its energy, and this one's width is 0.10 eV, which depends on the assumed damping. The lowest zero that is sharp, or has little loss, is the plasmon at 18.01 eV.", "Up to 8 eV, the mean ε₂ of the transitions between bands has local peaks of 6.9 at 0.8 eV, 4.7 at 2.2 eV and 6.8 at 4.1 eV. It is already over 1 at 0.3 eV, the lowest energy that is looked at, so no onset is given. A clear window, in which it stays under 1 just above the plasmon, is looked for only where the plasmon lies under 5 eV.", "Between 0.5 and 5 eV, a small sphere of it in water absorbs with its most prominent peak at 4.48 eV, where its cross-section for each volume is 33 μm² per μm³ and ε is 3.3 + 4.9i. The sphere's plasmon needs ε₁ near −3.5 and a small ε₂.", "The remaining notes are on the crystal's structure and ground state.", "With an open 4f shell on Yb, the crystal may really have a gap: in our tests r²SCAN left none in NaYbS₂, to which HSE06 gave 2.2 eV.", "Spin–orbit coupling takes the ground state's density of states at the Fermi level from 1.01 to 1.45 per eV per atom. So large a change may come from a sharp peak, and is then unreliable."]}, "run_times": {"this_property": ["r²SCAN single point with independent-particle optics (14 atoms, 7×7×7 k-mesh, 120 empty bands, spin-polarised): 8.7 min on 16 vCPUs (AMD EPYC)."]}}